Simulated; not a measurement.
{"material": "amorphous SiO₂/largely crystalline HfO₂ with an oxide layer of 50% B and 50% Mo", "family": "dipole layers between amorphous silica and largely crystalline hafnia", "design": {"dopant": "Mo", "codopant": "B", "share": 50}, "added_cations_1e14_per_cm2": {"B": 3.63, "Mo": 3.63}, "method": "Learned potentials made this structure. NEP89 quenched the two films, and PET-MAD relaxed them, and then, with every mass set to 25 u, melted the middle of the stack at 5000 K, held it at 3200 K for 4.5 ps, cooled it to 1400 K in 9 ps and then to 100 K, and relaxed it. r²SCAN at 500 eV (PAW, Γ point, dipole correction) then relaxed it for up to 12 steps, towards 0.12 eV/Å. Atoms tagged 0 stayed where the potentials put them, and those tagged 2 moved as one body. The undoped stacks' and crystalline oxides' values were calculated beforehand in the DFT code, with the same PAW files. A threshold shift is the vacuum step of a blank, which is the same stack with a layer of HfO₂, less this stack's.", "check_against_measurements": "This method missed its check: for six elements, differences between mean shifts were 0.32 V off, where 0.25 was allowed and predicting no change gives 0.44. That supports a large change's direction, and not its size. The other quantities are unchecked. No measured shift was compared for B. No measured shift was compared for Mo.", "limits": "There is no silicon channel, gate metal or fixed charge, and the layer was put at the interface by hand. The potentials have no explicit long-range electrostatics. PET-MAD's energies favour large dipoles more than r²SCAN's do, so it probably exaggerates differences between layers. The slab's free faces can set its gap. The melt's height is fixed by an assumed volume for each oxide, which the added thickness mostly repeats.", "note": "This is one small glass. Its step scatters from glass to glass by 0.6 to 1.2 V, depending on the layer, so only the mean of many is a prediction. A state's shares are as the DFT code divides it among the atoms, and another division would give other shares.", "zero_of_the_shifts": "The blank only adds HfO₂ to HfO₂, which should shift nothing, yet its vacuum step lies 0.26 ± 0.05 V from that of the stack with no layer, for an unknown cause. So the zero of these shifts is unsure by about that much, and those from the blank were mostly more negative than the measured ones. This layer's mean shift is negative from the blank and positive from the stack with no layer, so the calculation doesn't show which way it moves a threshold.", "threshold_shift_of_all_cells_V": {"mean": -0.224, "standard_error": 0.072, "cells": 122, "mean_from_the_stack_with_no_layer": 0.048}, "r2SCAN": {"vacuum_step_hafnia_less_silica_eV": -1.55, "slab_gap_eV": 2.513, "highest_filled_state_shares": {"Si": 0.0, "O": 0.94, "Hf": 0.06, "B": 0.0, "Mo": 0.0}, "lowest_empty_state_shares": {"Si": 0.0, "O": 0.4, "Hf": 0.03, "B": 0.0, "Mo": 0.57}, "threshold_shift_V": -0.367, "largest_force_left_eV_per_angstrom": 0.079, "dopants": {"B": {"effective_coordination_number": 2.95, "oxygen_bond_angstrom": 1.369, "share_of_its_oxygens_on_Si": 0.33, "share_of_its_oxygens_on_Hf": 0.33}, "Mo": {"effective_coordination_number": 3.8, "oxygen_bond_angstrom": 1.771, "share_of_its_oxygens_on_Si": 0.0, "share_of_its_oxygens_on_Hf": 0.38}}, "Si_O_Si_bridges": 46, "oxygens_on_one_Si": 4, "O_O_bonds": 0}, "structure_from_the_learned_potentials": {"cell_angstrom": [10.5, 10.5, 30.0], "elements": "Si Si O O Si O Si O O O O O Si O O O Si O O O O Si O O Si O O O O O Si O O O O O O Si O O Si O O O Si O O O O O O Si O Si O O O Si O Si Si O Si Si Si Si Si O Si O Si O O O O Hf O Hf O O Hf O O Hf Hf Hf O Hf Hf O Hf O O O O O O O O Hf Hf O O O Hf Hf O Hf O O O O O Hf O O Hf Hf O O O Hf O O O O O Hf O O O Hf Hf O O O O Hf Hf Hf O O O O B O O Mo O B O O B Mo O O O O O O O O O O Mo O Mo O O B", "tags": "11101100101010010100111100111001100011101110011100100000011110100000011022212222111112112111122221212221221222112112221111211121112221221121212111111111111111111111111111", "positions_angstrom": [[10.221, 7.664, 11.546], [10.1, 4.733, 11.379], [9.485, 7.68, 10.118], [8.092, 8.083, 7.888], [0.214, 2.863, 9.19], [9.204, 7.968, 12.766], [3.524, 4.917, 7.913], [3.116, 3.634, 6.969], [3.221, 8.442, 10.672], [4.098, 6.416, 5.422], [4.046, 3.013, 11.456], [0.769, 2.7, 5.992], [1.165, 9.874, 12.817], [2.774, 8.664, 6.392], [2.64, 6.227, 7.555], [7.678, 1.427, 9.824], [5.498, 5.743, 6.054], [0.252, 4.304, 9.944], [1.29, 6.825, 5.466], [4.812, 10.078, 5.986], [5.551, 9.105, 9.809], [4.319, 4.511, 10.899], [0.314, 6.147, 11.76], [3.835, 0.404, 10.854], [6.309, 0.128, 6.18], [5.06, 5.32, 7.56], [5.187, 8.537, 12.35], [3.752, 5.369, 12.138], [3.477, 4.698, 9.52], [6.863, 2.955, 7.623], [2.055, 2.389, 6.949], [5.195, 2.032, 9.393], [2.762, 9.699, 13.02], [10.346, 6.828, 7.807], [1.585, 2.335, 8.507], [8.13, 5.674, 8.901], [0.824, 0.94, 12.601], [7.504, 0.822, 11.338], [6.078, 1.396, 11.856], [6.619, 6.899, 5.998], [10.21, 1.886, 11.926], [10.358, 1.771, 10.315], [6.93, 7.108, 10.878], [3.594, 10.123, 8.421], [2.75, 7.057, 6.161], [8.475, 4.949, 11.33], [5.915, 4.774, 10.544], [7.454, 9.699, 11.432], [6.418, 1.572, 5.421], [9.166, 7.465, 5.566], [8.72, 1.33, 12.276], [3.431, 10.082, 6.814], [10.021, 4.987, 6.055], [7.791, 7.989, 6.28], [2.642, 0.963, 6.451], [6.151, 4.342, 5.446], [6.517, 0.387, 7.765], [3.552, 8.463, 12.288], [0.759, 8.907, 11.557], [4.014, 9.618, 9.87], [4.777, 1.7, 10.934], [9.66, 3.036, 7.976], [7.316, 5.6, 10.385], [9.029, 7.041, 8.727], [10.364, 6.546, 6.196], [6.956, 3.012, 5.99], [6.589, 1.735, 8.65], [8.534, 3.008, 5.594], [9.867, 3.431, 6.401], [10.372, 3.453, 12.363], [6.317, 8.573, 11.149], [7.341, 9.453, 5.727], [6.013, 7.37, 24.573], [8.406, 9.119, 22.566], [3.206, 0.369, 24.521], [2.824, 9.196, 20.493], [5.684, 2.12, 22.762], [9.822, 0.366, 23.051], [6.013, 0.37, 24.573], [3.156, 9.121, 22.564], [8.871, 8.426, 16.822], [8.009, 2.825, 15.97], [1.541, 2.32, 18.791], [2.688, 2.084, 20.404], [3.049, 5.658, 20.434], [7.157, 9.119, 24.151], [5.267, 3.481, 16.994], [8.373, 2.234, 20.436], [4.571, 7.37, 23.047], [4.342, 7.426, 20.89], [8.363, 8.976, 20.43], [9.072, 0.375, 20.819], [4.78, 7.444, 17.167], [5.684, 5.619, 22.761], [3.155, 2.121, 22.564], [0.764, 0.366, 24.577], [3.155, 5.623, 22.564], [0.11, 1.64, 16.014], [8.454, 3.871, 24.525], [8.35, 5.563, 20.456], [1.909, 5.617, 24.151], [6.013, 3.871, 24.575], [0.434, 9.118, 22.763], [4.315, 3.878, 20.94], [7.158, 5.619, 24.152], [1.908, 2.117, 24.151], [2.878, 9.58, 16.244], [7.158, 2.119, 24.152], [0.763, 3.868, 24.579], [3.204, 3.869, 24.52], [4.682, 5.609, 19.12], [9.678, 5.581, 18.993], [8.405, 2.121, 22.567], [0.62, 3.991, 19.025], [4.167, 9.223, 18.98], [3.205, 7.37, 24.523], [9.821, 7.367, 23.052], [4.572, 3.871, 23.047], [4.359, 0.379, 20.949], [7.06, 7.696, 17.151], [1.754, 0.3, 20.591], [5.506, 3.732, 19.308], [0.433, 5.618, 22.765], [6.598, 5.369, 15.33], [9.672, 3.769, 20.838], [9.61, 7.329, 20.929], [0.433, 2.118, 22.766], [0.418, 7.237, 19.028], [6.79, 1.869, 19.245], [9.473, 8.756, 18.784], [0.765, 7.367, 24.576], [1.91, 9.116, 24.15], [9.821, 3.867, 23.052], [1.808, 3.984, 20.694], [8.454, 7.37, 24.526], [8.454, 0.368, 24.524], [7.086, 3.963, 20.609], [5.433, 7.576, 19.133], [4.573, 0.371, 23.048], [5.318, 0.436, 19.163], [5.683, 9.12, 22.761], [6.678, 9.463, 19.498], [8.405, 5.622, 22.566], [1.802, 5.654, 18.792], [5.853, 7.836, 16.494], [1.757, 8.551, 18.101], [1.789, 7.452, 20.568], [4.565, 10.053, 15.728], [0.249, 9.328, 14.046], [9.534, 8.666, 13.896], [2.935, 7.26, 13.161], [5.375, 0.371, 17.064], [3.019, 5.901, 13.174], [6.788, 4.182, 16.52], [10.289, 7.081, 16.919], [7.199, 4.824, 18.126], [7.142, 7.106, 20.155], [5.71, 8.643, 15.334], [9.391, 2.544, 18.509], [2.137, 7.363, 16.028], [4.205, 2.161, 19.032], [8.584, 0.075, 17.032], [4.553, 0.678, 14.494], [8.672, 8.727, 14.914], [1.094, 5.835, 15.577], [2.39, 5.263, 14.228], [9.189, 1.714, 16.884], [0.764, 4.497, 16.67], [10.273, 5.985, 14.55], [2.252, 8.447, 16.858]]}, "structure_after_r2SCAN": {"cell_angstrom": [10.5, 10.5, 30.0], "elements": "Si Si O O Si O Si O O O O O Si O O O Si O O O O Si O O Si O O O O O Si O O O O O O Si O O Si O O O Si O O O O O O Si O Si O O O Si O Si Si O Si Si Si Si Si O Si O Si O O O O Hf O Hf O O Hf O O Hf Hf Hf O Hf Hf O Hf O O O O O O O O Hf Hf O O O Hf Hf O Hf O O O O O Hf O O Hf Hf O O O Hf O O O O O Hf O O O Hf Hf O O O O Hf Hf Hf O O O O B O O Mo O B O O B Mo O O O O O O O O O O Mo O Mo O O B", "tags": "11101100101010010100111100111001100011101110011100100000011110100000011022212222111112112111122221212221221222112112221111211121112221221121212111111111111111111111111111", "positions_angstrom": [[10.238, 7.639, 11.554], [10.113, 4.719, 11.381], [9.475, 7.659, 10.137], [8.092, 8.083, 7.888], [0.214, 2.854, 9.186], [9.281, 7.903, 12.838], [3.524, 4.917, 7.913], [3.116, 3.634, 6.969], [3.231, 8.443, 10.678], [4.098, 6.416, 5.422], [4.073, 3.033, 11.463], [0.769, 2.7, 5.992], [1.198, 9.869, 12.797], [2.774, 8.664, 6.392], [2.64, 6.227, 7.555], [7.678, 1.408, 9.818], [5.498, 5.743, 6.054], [0.259, 4.292, 9.943], [1.29, 6.825, 5.466], [4.812, 10.078, 5.986], [5.549, 9.123, 9.83], [4.386, 4.507, 10.858], [0.339, 6.126, 11.755], [3.809, 0.425, 10.843], [6.309, 0.128, 6.18], [5.06, 5.32, 7.56], [5.202, 8.508, 12.363], [3.96, 5.466, 12.069], [3.489, 4.688, 9.516], [6.863, 2.955, 7.623], [2.055, 2.389, 6.949], [5.194, 2.034, 9.388], [2.791, 9.703, 13.001], [10.346, 6.828, 7.807], [1.585, 2.335, 8.507], [8.13, 5.674, 8.901], [0.817, 0.928, 12.607], [7.503, 0.795, 11.326], [6.073, 1.367, 11.832], [6.619, 6.899, 5.998], [10.206, 1.869, 11.916], [10.366, 1.756, 10.308], [6.914, 7.084, 10.873], [3.594, 10.123, 8.421], [2.75, 7.057, 6.161], [8.493, 4.948, 11.329], [5.973, 4.708, 10.474], [7.471, 9.668, 11.438], [6.418, 1.572, 5.421], [9.166, 7.465, 5.566], [8.718, 1.313, 12.258], [3.431, 10.082, 6.814], [10.021, 4.987, 6.055], [7.791, 7.989, 6.28], [2.642, 0.963, 6.451], [6.151, 4.342, 5.446], [6.517, 0.387, 7.765], [3.566, 8.449, 12.293], [0.76, 8.898, 11.551], [4.007, 9.629, 9.876], [4.772, 1.704, 10.927], [9.66, 3.036, 7.976], [7.335, 5.586, 10.376], [9.029, 7.041, 8.727], [10.364, 6.546, 6.196], [6.956, 3.012, 5.99], [6.589, 1.735, 8.65], [8.534, 3.008, 5.594], [9.867, 3.431, 6.401], [10.37, 3.432, 12.358], [6.32, 8.556, 11.152], [7.341, 9.453, 5.727], [6.868, 7.003, 24.697], [9.26, 8.752, 22.69], [4.06, 0.002, 24.644], [3.708, 8.842, 20.614], [6.538, 1.753, 22.886], [10.677, -0.001, 23.175], [6.867, 0.003, 24.697], [4.01, 8.754, 22.687], [9.566, 8.134, 17.012], [8.903, 2.564, 16.088], [2.419, 1.998, 18.908], [3.569, 1.735, 20.517], [3.897, 5.303, 20.556], [8.011, 8.752, 24.274], [6.173, 3.175, 17.14], [9.232, 1.861, 20.558], [5.426, 7.003, 23.17], [5.199, 7.075, 21.018], [9.196, 8.618, 20.576], [9.934, 0.01, 20.959], [5.519, 6.929, 17.32], [6.538, 5.252, 22.885], [4.01, 1.754, 22.688], [1.618, -0.001, 24.7], [4.01, 5.256, 22.688], [1.032, 1.406, 16.149], [9.308, 3.503, 24.649], [9.191, 5.198, 20.572], [2.763, 5.25, 24.275], [6.867, 3.504, 24.699], [1.288, 8.751, 22.887], [5.162, 3.475, 21.062], [8.012, 5.252, 24.275], [2.763, 1.75, 24.275], [3.675, 9.163, 16.331], [8.012, 1.751, 24.275], [1.618, 3.5, 24.703], [4.058, 3.502, 24.643], [5.553, 5.226, 19.299], [10.533, 5.238, 19.118], [9.259, 1.754, 22.691], [1.465, 3.641, 19.188], [5.024, 8.843, 19.064], [4.059, 7.003, 24.646], [10.675, 7.0, 23.175], [5.426, 3.503, 23.171], [5.239, 0.003, 21.048], [7.747, 7.408, 17.404], [2.641, -0.052, 20.702], [6.378, 3.354, 19.447], [1.287, 5.25, 22.888], [7.432, 5.167, 15.583], [10.527, 3.407, 20.957], [10.462, 6.965, 21.053], [1.287, 1.751, 22.89], [1.255, 6.898, 19.174], [7.653, 1.489, 19.37], [10.293, 8.417, 18.934], [1.619, 7.0, 24.7], [2.764, 8.749, 24.274], [10.675, 3.5, 23.176], [2.66, 3.632, 20.84], [9.308, 7.003, 24.65], [9.309, 0.001, 24.648], [7.946, 3.581, 20.763], [6.287, 7.204, 19.246], [5.427, 0.004, 23.172], [6.167, 0.064, 19.22], [6.538, 8.753, 22.884], [7.528, 9.126, 19.646], [9.259, 5.254, 22.69], [2.64, 5.302, 18.926], [6.568, 7.372, 16.646], [2.561, 8.192, 18.214], [2.644, 7.105, 20.691], [5.357, 9.605, 15.809], [0.351, 9.298, 14.063], [9.731, 8.481, 13.994], [2.959, 7.228, 13.156], [6.197, -0.022, 17.109], [3.223, 5.881, 13.154], [7.68, 3.911, 16.688], [11.006, 6.8, 17.033], [8.095, 4.5, 18.318], [7.997, 6.749, 20.288], [6.406, 8.124, 15.46], [10.261, 2.178, 18.64], [2.828, 6.993, 16.128], [5.075, 1.795, 19.132], [9.51, -0.226, 17.084], [5.309, 0.115, 14.483], [9.093, 8.277, 15.147], [1.576, 5.597, 15.686], [2.776, 5.135, 14.204], [10.088, 1.436, 16.976], [1.403, 4.213, 16.752], [10.698, 5.724, 14.719], [3.011, 8.057, 16.953]]}, "run_times": ["melt and quench of 2 cells with the learned potential PET-MAD, 64 runs (170 atoms): 2,168 to 5,358 s each on 4 vCPUs (AMD EPYC, Intel Xeon).", "r²SCAN relaxation, 128 runs (170 atoms): 112 to 1,341 s each on 16 vCPUs (AMD EPYC, Intel Xeon).", "HSE06 single point, 4 runs (170 atoms): 652 to 922 s each on 16 vCPUs (AMD EPYC, Intel Xeon)."]}